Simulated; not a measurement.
{"material": "C2/m TaAs₂(20-1) on Fm-3m TaN(100)", "family": "joints between two conductors", "design": {"substrate": "TaN Fm-3m", "film": "TaAs2", "fit": 1}, "method": "One abrupt interface between two stoichiometric slabs in vacuum, at 0 K, with the film strained to the substrate. Indices are on the axes of each space group's standard setting. Each crystal was relaxed beforehand in r²SCAN+rVV10 in VASP. The learned potential PET-MAD ranked its faces and endings, and with D3 chose the arrangement, and but for magnetic metals and some other magnets set the film's thinning and inner displacements and each slab's far face, which DFT holds as they are. r²SCAN+rVV10 in our DFT code (PAW, 480 eV, dipole correction) relaxed up to 6 Å on each side of the interface, and the same atoms of each slab alone, for up to three pairs of endings. The values are those of the pair with the highest work of separation less the cost of its two cuts, which is the potential's less what the bare slabs gain in DFT.", "check_against_measurements": {"summary": "The works were compared with published values for 30 pairs. The 6 pairs of solid elements, whose values rest on estimated surface energies, were 0.27 J/m² off (root mean square), but the 24 of a metal on a carbide, nitride or boride, mostly measured as liquid drops and then raised by 28% (the median by which the solid metals' calculated surface energies exceed their liquids' measured surface tensions), were 1.3 J/m² too high on average, and their differences hardly beat predicting none (1.15 against 1.26 J/m²). The work functions of 41 faces, nearly all of elements, were 0.31 eV off, and 0.11 eV too low on average. Works between other compounds, and the distance, are unchecked. About a fifth of the library was added after this comparison: most of its magnets, ordered alloys and semimetals, every crystal of over 24 atoms, and those with Pr, Nd or a noble gas.", "properties": {"work of separation": {"bar": "missed, with an error in a change of 1.18 J/m², against a bar of 0.45 and 1.44 for predicting no change", "least_change_taken_as_resolved": "1.45 J/m²"}, "contact potential": {"bar": "missed, with an error in a change of 0.41 eV, against a bar of 0.30 and 0.82 for predicting no change", "least_change_taken_as_resolved": "0.45 eV"}}}, "warnings": ["Nothing tests how far the two crystals would react in time, or whether this interface could be grown. Other faces, endings or oxygen contents can give very different values."], "caution": "Some of these results are doubtful; see the notes after them.", "substrate": {"formula": "TaN", "space_group": "Fm-3m", "lattice_lengths_A": [4.389, 4.389, 4.389], "face": "(100)", "cells_in_the_ending": 1, "outer_planes_before_relaxing": "TaN, TaN at 2.2 Å", "on_the_relaxed_bare_face": "each element's outermost atom lies at a depth of 0.0 Å for N and 0.4 Å for Ta", "bare_work_function_eV": 3.11}, "film": {"formula": "TaAs2", "space_group": "C2/m", "lattice_lengths_A": [9.348, 3.406, 7.78], "face": "(20-1)", "cells_in_the_ending": 1, "outer_planes_before_relaxing": "As₂, Ta at 0.8 Å, Ta at 1.9 Å, As₂ at 2.6 Å", "on_the_relaxed_bare_face": "each element's outermost atom lies at a depth of 0.0 Å for As and 0.9 Å for Ta", "note": "The lattice lengths are the unstrained crystal's, and the bare levels the strained film's.", "bare_work_function_eV": 5.1}, "fit": "4 cells of TaAs₂(20-1) on 10 of TaN(100), with [010] along [01-3], in 96.3 Å² and 192 atoms; the film is strained by +2.0% and +1.9% in the plane and −0.6% along its normal", "values": {"work_of_separation_J_per_m2": 1.99, "shortest_distance_across_A": 2.56, "contact_potential_eV": 1.99}, "standard_errors": {}, "definitions": {"work_of_separation_J_per_m2": "The energy to part the interface into two relaxed slabs, with the film still strained.", "shortest_distance_across_A": "The shortest distance between an atom of the substrate and one of the film.", "contact_potential_eV": "The film's work function less the substrate's, on the bare faces that join."}, "search": ["the learned potential PET-MAD, with D3's dispersion, relaxed 32 placings, and has a work of separation of 2.01 J/m² for this one", "TaN ends, before relaxing and in one cell of its face, in TaN, TaN at 2.2 Å", "TaAs₂ ends, before relaxing and in one cell of its face, in As₂, Ta at 0.8 Å, Ta at 1.9 Å, As₂ at 2.6 Å"], "other_endings": [], "bonding": "shortest distance across 2.56 Å (As–Ta, the film's atom first); contacts within 1.17 times their covalent radii and 0.7 Å of both atoms' shortest: As–Ta 13.5 per nm² at 2.56–3.32 Å, Ta–Ta 2.1 per nm² at 2.74–3.12 Å", "structure": {"cell_A": [[3.103, 6.206, 0.0], [-12.413, 6.206, 0.0], [0.0, 0.0, 40.32]], "symbols": "Ta N Ta N Ta N Ta N Ta N Ta N Ta N Ta N Ta N Ta N Ta N Ta N Ta N Ta N Ta N Ta N Ta N Ta N Ta N Ta N Ta N Ta N Ta N Ta N Ta N Ta N Ta N Ta N Ta N Ta N Ta N Ta N Ta N Ta N Ta N Ta N Ta N Ta N Ta N Ta N Ta N Ta N Ta N Ta N Ta N Ta N Ta N Ta N Ta N Ta N Ta N Ta N Ta N Ta N Ta N Ta N Ta N Ta N Ta N Ta N As As Ta Ta As As As As Ta Ta As As As As Ta Ta As As As As Ta Ta As As As As Ta Ta As As As As Ta Ta As As As As Ta Ta As As As As Ta Ta As As As As Ta Ta As As As As Ta Ta As As As As Ta Ta As As As As Ta Ta As As", "substrate_atoms": 120, "positions_from_the_learned_potential_A": [[-8.04, 7.65, 7.62], [-9.59, 6.11, 7.26], [-9.55, 6.13, 9.55], [-8.0, 7.68, 9.8], [-8.05, 7.67, 12.02], [-9.61, 6.11, 11.8], [-9.48, 6.06, 14.02], [-8.0, 7.71, 14.25], [-7.93, 7.74, 16.47], [-9.46, 6.13, 16.3], [-9.51, 6.01, 18.63], [-8.1, 7.55, 18.56], [-8.04, 10.76, 7.62], [-9.59, 9.21, 7.26], [-9.55, 9.23, 9.55], [-8.0, 10.79, 9.8], [-8.05, 10.77, 12.02], [-9.61, 9.22, 11.8], [-9.51, 9.25, 14.03], [-8.06, 10.88, 14.3], [-8.03, 10.85, 16.55], [-9.54, 9.23, 16.26], [-9.57, 9.2, 19.41], [-8.1, 10.66, 18.72], [-4.93, 4.55, 7.62], [-3.38, 9.21, 7.26], [-3.34, 9.23, 9.55], [-4.89, 4.58, 9.8], [-4.95, 4.57, 12.02], [-3.4, 9.22, 11.8], [-3.24, 9.18, 14.01], [-4.93, 4.67, 14.26], [-4.98, 4.6, 16.48], [-3.31, 9.15, 16.25], [-3.39, 9.17, 18.55], [-4.69, 4.59, 18.57], [-4.93, 7.65, 7.62], [-6.48, 6.11, 7.26], [-6.44, 6.13, 9.55], [-4.89, 7.68, 9.8], [-4.95, 7.67, 12.02], [-6.51, 6.11, 11.8], [-6.51, 6.14, 14.0], [-4.94, 7.72, 14.23], [-4.96, 7.72, 16.44], [-6.48, 6.17, 16.24], [-6.34, 5.95, 18.56], [-4.91, 7.56, 18.55], [-8.04, 4.55, 7.62], [-6.48, 9.21, 7.26], [-6.44, 9.23, 9.55], [-8.0, 4.58, 9.8], [-8.05, 4.57, 12.02], [-6.51, 9.22, 11.8], [-6.49, 9.31, 14.01], [-7.91, 4.49, 14.28], [-7.92, 4.54, 16.49], [-6.46, 9.36, 16.23], [-6.61, 9.11, 18.53], [-8.02, 4.45, 18.67], [-1.83, 4.55, 7.62], [-3.38, 3.0, 7.26], [-3.34, 3.02, 9.55], [-1.79, 4.58, 9.8], [-1.84, 4.57, 12.02], [-3.4, 3.01, 11.8], [-3.41, 3.08, 14.01], [-1.76, 4.59, 14.24], [-1.75, 4.54, 16.46], [-3.39, 3.12, 16.27], [-3.14, 3.12, 18.6], [-1.84, 4.85, 18.53], [-1.83, 7.65, 7.62], [-3.38, 6.11, 7.26], [-3.34, 6.13, 9.55], [-1.79, 7.68, 9.8], [-1.84, 7.67, 12.02], [-3.4, 6.11, 11.8], [-3.34, 6.16, 14.03], [-1.7, 7.6, 14.25], [-1.71, 7.69, 16.45], [-3.34, 6.15, 16.23], [-3.4, 6.22, 19.34], [-1.87, 7.66, 18.55], [-11.14, 7.65, 7.62], [2.83, 6.11, 7.26], [2.87, 6.13, 9.55], [-11.1, 7.68, 9.8], [-11.15, 7.67, 12.02], [2.8, 6.11, 11.8], [2.82, 6.23, 14.02], [-11.01, 7.64, 14.27], [-11.09, 7.58, 16.51], [2.79, 6.18, 16.28], [2.92, 6.13, 18.62], [-10.97, 7.82, 18.57], [1.27, 4.55, 7.62], [-0.28, 3.0, 7.26], [-0.24, 3.02, 9.55], [1.31, 4.58, 9.8], [1.26, 4.57, 12.02], [-0.3, 3.01, 11.8], [-0.19, 3.0, 14.02], [1.38, 4.55, 14.27], [1.33, 4.6, 16.5], [-0.16, 2.96, 16.26], [-0.23, 3.08, 18.48], [1.37, 4.58, 18.62], [-1.83, 1.45, 7.62], [-0.28, 6.11, 7.26], [-0.24, 6.13, 9.55], [-1.79, 1.48, 9.8], [-1.84, 1.46, 12.02], [-0.3, 6.11, 11.8], [-0.13, 6.09, 14.0], [-1.85, 1.58, 14.29], [-1.86, 1.54, 16.51], [-0.21, 6.1, 16.22], [-0.23, 6.29, 18.53], [-1.69, 1.49, 18.7], [-8.8, 5.19, 33.06], [-5.43, 3.51, 32.82], [-4.8, 9.01, 32.18], [-3.46, 2.52, 31.18], [-2.9, 8.06, 30.6], [-7.91, 4.74, 30.31], [-3.23, 2.41, 28.45], [-3.57, 8.38, 28.23], [-7.65, 4.62, 27.64], [-1.67, 7.44, 26.56], [-5.77, 3.67, 25.96], [-6.1, 9.66, 25.73], [-1.4, 7.3, 23.89], [-6.41, 4.02, 23.61], [-5.81, 9.58, 22.99], [-4.49, 3.02, 22.03], [-3.75, 8.56, 21.15], [-9.1, 5.41, 21.18], [-1.82, 3.64, 33.06], [-10.86, 8.16, 32.82], [-0.92, 1.26, 32.18], [-8.9, 7.18, 31.18], [-11.43, 6.51, 30.6], [-0.92, 3.19, 30.31], [-8.66, 7.06, 28.45], [0.31, 0.62, 28.23], [-0.67, 3.07, 27.64], [-10.21, 5.89, 26.56], [-11.2, 8.33, 25.96], [-2.22, 1.89, 25.74], [-9.92, 5.74, 23.92], [0.54, 2.4, 23.63], [-1.97, 1.71, 23.02], [-9.94, 7.71, 22.06], [-0.03, 0.75, 21.25], [-2.1, 3.64, 21.13], [-7.25, 8.29, 33.06], [-3.88, 6.61, 32.82], [-6.35, 5.91, 32.18], [-1.91, 5.63, 31.18], [-4.45, 4.96, 30.6], [-6.35, 7.85, 30.31], [-1.68, 5.51, 28.45], [-5.12, 5.28, 28.23], [-6.1, 7.72, 27.64], [-3.23, 4.34, 26.56], [-4.21, 6.78, 25.96], [-7.65, 6.56, 25.73], [-2.97, 4.17, 23.9], [-4.87, 7.13, 23.6], [-7.37, 6.45, 22.99], [-2.99, 6.12, 22.04], [-5.52, 5.48, 21.18], [-7.36, 8.52, 21.11], [-0.27, 6.74, 33.06], [-9.31, 11.27, 32.82], [0.63, 4.36, 32.18], [-7.34, 10.28, 31.18], [-9.88, 9.61, 30.6], [0.63, 6.3, 30.31], [-7.11, 10.16, 28.45], [1.86, 3.72, 28.23], [0.88, 6.17, 27.64], [-8.66, 8.99, 26.56], [-9.64, 11.43, 25.96], [-0.67, 5.0, 25.74], [-8.38, 8.88, 23.9], [2.1, 5.54, 23.66], [-0.43, 4.83, 23.01], [-8.43, 10.84, 22.06], [1.52, 3.84, 21.42], [-0.5, 6.75, 21.14]], "relaxed_positions_A": [[-8.04, 7.65, 7.62], [-9.59, 6.11, 7.26], [-9.55, 6.13, 9.55], [-8.0, 7.68, 9.8], [-8.05, 7.67, 12.02], [-9.61, 6.11, 11.8], [-9.55, 6.02, 13.99], [-7.95, 7.5, 14.17], [-7.99, 7.88, 16.31], [-9.48, 6.23, 16.21], [-9.36, 5.98, 18.57], [-8.02, 7.64, 18.43], [-8.04, 10.76, 7.62], [-9.59, 9.21, 7.26], [-9.55, 9.23, 9.55], [-8.0, 10.79, 9.8], [-8.05, 10.77, 12.02], [-9.61, 9.22, 11.8], [-9.41, 9.22, 14.06], [-8.08, 10.89, 14.31], [-7.9, 10.86, 16.55], [-9.55, 9.31, 16.3], [-9.54, 9.25, 19.4], [-8.1, 10.7, 18.68], [-4.93, 4.55, 7.62], [-3.38, 9.21, 7.26], [-3.34, 9.23, 9.55], [-4.89, 4.58, 9.8], [-4.95, 4.57, 12.02], [-3.4, 9.22, 11.8], [-3.22, 9.33, 14.03], [-4.68, 4.62, 14.29], [-4.91, 4.64, 16.49], [-3.29, 9.2, 16.3], [-3.33, 9.29, 18.55], [-4.6, 4.66, 18.61], [-4.93, 7.65, 7.62], [-6.48, 6.11, 7.26], [-6.44, 6.13, 9.55], [-4.89, 7.68, 9.8], [-4.95, 7.67, 12.02], [-6.51, 6.11, 11.8], [-6.38, 5.97, 14.01], [-4.91, 7.73, 14.14], [-4.83, 7.5, 16.3], [-6.51, 6.21, 16.22], [-6.24, 5.99, 18.52], [-4.8, 7.64, 18.4], [-8.04, 4.55, 7.62], [-6.48, 9.21, 7.26], [-6.44, 9.23, 9.55], [-8.0, 4.58, 9.8], [-8.05, 4.57, 12.02], [-6.51, 9.22, 11.8], [-6.57, 9.24, 14.08], [-8.02, 4.49, 14.24], [-7.95, 4.67, 16.47], [-6.3, 9.27, 16.28], [-6.61, 9.19, 18.5], [-7.95, 4.48, 18.65], [-1.83, 4.55, 7.62], [-3.38, 3.0, 7.26], [-3.34, 3.02, 9.55], [-1.79, 4.58, 9.8], [-1.84, 4.57, 12.02], [-3.4, 3.01, 11.8], [-3.19, 3.11, 14.0], [-1.66, 4.69, 14.26], [-1.76, 4.57, 16.51], [-3.31, 3.07, 16.29], [-3.05, 3.24, 18.62], [-1.74, 4.91, 18.61], [-1.83, 7.65, 7.62], [-3.38, 6.11, 7.26], [-3.34, 6.13, 9.55], [-1.79, 7.68, 9.8], [-1.84, 7.67, 12.02], [-3.4, 6.11, 11.8], [-3.22, 6.24, 14.0], [-1.66, 7.77, 14.28], [-1.6, 7.63, 16.47], [-3.21, 6.15, 16.26], [-3.32, 6.29, 19.34], [-1.83, 7.74, 18.55], [-11.14, 7.65, 7.62], [2.83, 6.11, 7.26], [2.87, 6.13, 9.55], [-11.1, 7.68, 9.8], [-11.15, 7.67, 12.02], [2.8, 6.11, 11.8], [2.9, 6.3, 13.99], [-10.99, 7.73, 14.28], [-11.05, 7.64, 16.54], [2.91, 6.18, 16.29], [2.95, 6.21, 18.63], [-10.91, 7.85, 18.58], [1.27, 4.55, 7.62], [-0.28, 3.0, 7.26], [-0.24, 3.02, 9.55], [1.31, 4.58, 9.8], [1.26, 4.57, 12.02], [-0.3, 3.01, 11.8], [-0.12, 3.13, 14.0], [1.45, 4.64, 14.24], [1.4, 4.7, 16.45], [-0.15, 3.03, 16.33], [-0.17, 3.12, 18.52], [1.46, 4.61, 18.53], [-1.83, 1.45, 7.62], [-0.28, 6.11, 7.26], [-0.24, 6.13, 9.55], [-1.79, 1.48, 9.8], [-1.84, 1.46, 12.02], [-0.3, 6.11, 11.8], [-0.08, 6.25, 13.99], [-1.69, 1.61, 14.34], [-1.82, 1.44, 16.53], [-0.18, 6.06, 16.19], [-0.19, 6.35, 18.56], [-1.66, 1.58, 18.71], [-8.94, 5.28, 33.1], [-5.57, 3.6, 32.87], [-4.94, 9.11, 32.22], [-3.61, 2.62, 31.22], [-3.04, 8.15, 30.64], [-8.05, 4.84, 30.36], [-3.37, 2.5, 28.5], [-3.71, 8.47, 28.28], [-7.8, 4.71, 27.68], [-1.82, 7.53, 26.6], [-5.91, 3.77, 26.01], [-6.27, 9.77, 25.77], [-1.51, 7.37, 23.93], [-6.54, 4.1, 23.65], [-5.95, 9.68, 23.01], [-4.65, 3.12, 22.05], [-3.87, 8.65, 21.14], [-9.19, 5.49, 21.17], [-1.96, 3.73, 33.1], [-11.0, 8.26, 32.87], [-1.07, 1.35, 32.22], [-9.04, 7.27, 31.22], [-11.58, 6.6, 30.64], [-1.07, 3.29, 30.36], [-8.8, 7.15, 28.5], [0.17, 0.71, 28.28], [-0.82, 3.16, 27.68], [-10.35, 5.98, 26.6], [-11.34, 8.42, 26.01], [-2.39, 2.0, 25.78], [-10.03, 5.83, 23.94], [0.41, 2.5, 23.68], [-2.11, 1.81, 23.07], [-10.06, 7.79, 22.11], [-0.14, 0.82, 21.29], [-2.27, 3.75, 21.18], [-7.39, 8.39, 33.1], [-4.02, 6.7, 32.87], [-6.5, 6.0, 32.22], [-2.06, 5.72, 31.22], [-4.6, 5.05, 30.64], [-6.5, 7.94, 30.36], [-1.82, 5.6, 28.5], [-5.27, 5.37, 28.28], [-6.25, 7.82, 27.68], [-3.37, 4.43, 26.6], [-4.36, 6.87, 26.01], [-7.82, 6.66, 25.78], [-3.08, 4.26, 23.93], [-5.02, 7.23, 23.64], [-7.52, 6.54, 23.04], [-3.11, 6.23, 22.07], [-5.62, 5.6, 21.18], [-7.52, 8.61, 21.12], [-0.41, 6.84, 33.1], [-9.45, 11.36, 32.87], [0.49, 4.45, 32.22], [-7.49, 10.38, 31.22], [-10.03, 9.7, 30.64], [0.48, 6.39, 30.36], [-7.25, 10.26, 28.5], [1.72, 3.82, 28.28], [0.73, 6.26, 27.68], [-8.8, 9.09, 26.6], [-9.79, 11.52, 26.01], [-0.84, 5.1, 25.78], [-8.49, 8.96, 23.93], [1.96, 5.62, 23.69], [-0.56, 4.92, 23.05], [-8.57, 10.93, 22.07], [1.39, 3.85, 21.33], [-0.61, 6.83, 21.18]], "largest_force_eV_per_A": 0.037}, "notes_on_the_results": {"warnings": ["TaAs₂ has few states at its Fermi level, which its faces, strain or doping can therefore move, and it's calculated without spin–orbit coupling."]}, "run_times": ["structure search with the learned potential PET-MAD and D3 (192 atoms): 301 s on 16 vCPUs (AMD EPYC).", "r²SCAN+rVV10 relaxation of a slab in our DFT code, 5 runs (72 to 192 atoms): 79 to 2,076 s each on 16 vCPUs (AMD EPYC, Intel Xeon).", "r²SCAN+rVV10 single point of a slab in our DFT code (192 atoms): 409 s on 60 vCPUs (AMD EPYC).", "r²SCAN+rVV10 single point of a slab in our DFT code, 2 runs (72 to 120 atoms): 159 to 347 s each on 16 vCPUs (AMD EPYC)."]}